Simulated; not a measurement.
{"formula": "C12H8Cl2O9Pb2S2", "space_group": "P-1", "property": "electric field gradients and quadrupole couplings", "method": {"name": "r²SCAN+rVV10", "program": "dft", "known_error": "In our tests on 74 crystals, 83 quadrupole couplings of various elements lay typically 10% from the measured ones, and within 25% four times in five, though small ones can be far off."}, "notes": ["The gradients are for atoms at rest. Vzz is the tensor's principal value of largest size. A coupling is the size of eQVzz/h, for the isotope's tabulated quadrupole moment Q (Stone, IAEA, INDC(NDS)-0833, 2021). A site's number counts its element's sites in the structure's order.", "Spin–orbit coupling is left out, which can move the gradients at and beside Pb. In our tests it moved some heavy elements' by next to nothing, and Bi's in Bi₂Se₃ by over half.", "We haven't compared a gradient at Pb1 and Pb2 with measurement, so the known error doesn't cover it.", "Our tests had no ²H. Where water or a CH₃, NH₃ or NH₄ group turns, a measured coupling is an average, and can be far smaller.", "The remaining notes are on the crystal's structure and ground state.", "The gap in r²SCAN+rVV10 is typically 20 to 30% too narrow, by our tests.", "With spin–orbit coupling a gap in r²SCAN+rVV10 is usually too narrow, so it needn't be nearer the real one than the gap without."], "caution": "Some of these results are doubtful; see the notes after them.", "values": {"sites": {"Pb1": {"Vzz_1e21_V_per_m2": -15.6, "asymmetry": 0.93}, "Pb2": {"Vzz_1e21_V_per_m2": -19.4, "asymmetry": 0.91}, "H1": {"Vzz_1e21_V_per_m2": 2.86, "asymmetry": 0.06, "isotope": "2H", "quadrupole_coupling_size_MHz": 0.197, "highest_NQR_line_MHz": 0.151}, "H2": {"Vzz_1e21_V_per_m2": 2.9, "asymmetry": 0.05, "isotope": "2H", "quadrupole_coupling_size_MHz": 0.201, "highest_NQR_line_MHz": 0.153}, "H3": {"Vzz_1e21_V_per_m2": 2.88, "asymmetry": 0.06, "isotope": "2H", "quadrupole_coupling_size_MHz": 0.199, "highest_NQR_line_MHz": 0.152}, "H4": {"Vzz_1e21_V_per_m2": 2.97, "asymmetry": 0.08, "isotope": "2H", "quadrupole_coupling_size_MHz": 0.205, "highest_NQR_line_MHz": 0.158}, "H5": {"Vzz_1e21_V_per_m2": 3.36, "asymmetry": 0.14, "isotope": "2H", "quadrupole_coupling_size_MHz": 0.232, "highest_NQR_line_MHz": 0.182}, "H6": {"Vzz_1e21_V_per_m2": 2.82, "asymmetry": 0.06, "isotope": "2H", "quadrupole_coupling_size_MHz": 0.195, "highest_NQR_line_MHz": 0.149}, "H7": {"Vzz_1e21_V_per_m2": 4.24, "asymmetry": 0.12, "isotope": "2H", "quadrupole_coupling_size_MHz": 0.293, "highest_NQR_line_MHz": 0.228}, "H8": {"Vzz_1e21_V_per_m2": 2.83, "asymmetry": 0.06, "isotope": "2H", "quadrupole_coupling_size_MHz": 0.196, "highest_NQR_line_MHz": 0.149}, "C1": {"Vzz_1e21_V_per_m2": 2.78, "asymmetry": 0.18}, "C2": {"Vzz_1e21_V_per_m2": 2.45, "asymmetry": 0.14}, "C3": {"Vzz_1e21_V_per_m2": -2.78, "asymmetry": 0.36}, "C4": {"Vzz_1e21_V_per_m2": 2.22, "asymmetry": 0.15}, "C5": {"Vzz_1e21_V_per_m2": -2.76, "asymmetry": 0.46}, "C6": {"Vzz_1e21_V_per_m2": 2.91, "asymmetry": 0.23}, "C7": {"Vzz_1e21_V_per_m2": 3.21, "asymmetry": 0.98}, "C8": {"Vzz_1e21_V_per_m2": -1.67, "asymmetry": 0.51}, "C9": {"Vzz_1e21_V_per_m2": 2.75, "asymmetry": 0.34}, "C10": {"Vzz_1e21_V_per_m2": -1.59, "asymmetry": 0.65}, "C11": {"Vzz_1e21_V_per_m2": -3.05, "asymmetry": 0.94}, "C12": {"Vzz_1e21_V_per_m2": 2.55, "asymmetry": 0.27}, "O1": {"Vzz_1e21_V_per_m2": 13.9, "asymmetry": 0.78, "isotope": "17O", "quadrupole_coupling_size_MHz": 8.57, "highest_NQR_line_MHz": 2.35}, "O2": {"Vzz_1e21_V_per_m2": 13.5, "asymmetry": 0.96, "isotope": "17O", "quadrupole_coupling_size_MHz": 8.39, "highest_NQR_line_MHz": 2.23}, "O3": {"Vzz_1e21_V_per_m2": 12.5, "asymmetry": 0.13, "isotope": "17O", "quadrupole_coupling_size_MHz": 7.75, "highest_NQR_line_MHz": 2.32}, "O4": {"Vzz_1e21_V_per_m2": 12.9, "asymmetry": 0.28, "isotope": "17O", "quadrupole_coupling_size_MHz": 8.0, "highest_NQR_line_MHz": 2.36}, "O5": {"Vzz_1e21_V_per_m2": -14.4, "asymmetry": 0.77, "isotope": "17O", "quadrupole_coupling_size_MHz": 8.92, "highest_NQR_line_MHz": 2.45}, "O6": {"Vzz_1e21_V_per_m2": 12.9, "asymmetry": 0.27, "isotope": "17O", "quadrupole_coupling_size_MHz": 7.98, "highest_NQR_line_MHz": 2.36}, "O7": {"Vzz_1e21_V_per_m2": 12.7, "asymmetry": 0.2, "isotope": "17O", "quadrupole_coupling_size_MHz": 7.89, "highest_NQR_line_MHz": 2.35}, "O8": {"Vzz_1e21_V_per_m2": 12.6, "asymmetry": 0.09, "isotope": "17O", "quadrupole_coupling_size_MHz": 7.81, "highest_NQR_line_MHz": 2.34}, "O9": {"Vzz_1e21_V_per_m2": 12.2, "asymmetry": 0.11, "isotope": "17O", "quadrupole_coupling_size_MHz": 7.52, "highest_NQR_line_MHz": 2.25}, "S1": {"Vzz_1e21_V_per_m2": 2.72, "asymmetry": 0.82, "isotope": "33S", "quadrupole_coupling_size_MHz": 4.56, "highest_NQR_line_MHz": 2.52}, "S2": {"Vzz_1e21_V_per_m2": -2.26, "asymmetry": 0.75, "isotope": "33S", "quadrupole_coupling_size_MHz": 3.8, "highest_NQR_line_MHz": 2.07}, "Cl1": {"Vzz_1e21_V_per_m2": 35.5, "asymmetry": 0.06, "Vzz_axis": "towards a neighbouring C", "isotope": "35Cl", "quadrupole_coupling_size_MHz": 70.2, "highest_NQR_line_MHz": 35.1}, "Cl2": {"Vzz_1e21_V_per_m2": 35.8, "asymmetry": 0.07, "Vzz_axis": "towards a neighbouring C", "isotope": "35Cl", "quadrupole_coupling_size_MHz": 70.7, "highest_NQR_line_MHz": 35.4}}}, "structure": {"cell": {"a": 7.096, "b": 10.47, "c": 12.307, "alpha": 93.69, "beta": 89.66, "gamma": 110.59}, "sites": [["Pb", "2i", 0.1793, 0.4002, 0.4603], ["Pb", "2i", 0.1998, 0.9329, 0.4284], ["H", "2i", 0.0975, 0.6672, 0.2128], ["H", "2i", 0.0766, 0.4003, 0.9659], ["H", "2i", 0.127, 0.2624, 0.0797], ["H", "2i", 0.2224, 0.2577, 0.269], ["H", "2i", 0.3909, 0.5985, 0.2841], ["H", "2i", 0.3986, 0.0946, 0.8853], ["H", "2i", 0.4942, 0.4909, 0.2745], ["H", "2i", 0.4934, 0.763, 0.8386], ["C", "2i", 0.0301, 0.1849, 0.1295], ["C", "2i", 0.0327, 0.426, 0.7981], ["C", "2i", 0.0351, 0.9162, 0.6947], ["C", "2i", 0.0828, 0.1831, 0.2374], ["C", "2i", 0.0989, 0.5063, 0.709], ["C", "2i", 0.13, 0.4642, 0.8984], ["C", "2i", 0.1442, 0.9142, 0.9142], ["C", "2i", 0.2079, 0.0166, 0.7433], ["C", "2i", 0.2641, 0.0161, 0.8514], ["C", "2i", 0.2694, 0.6271, 0.7264], ["C", "2i", 0.2948, 0.5857, 0.9133], ["C", "2i", 0.3654, 0.6685, 0.8279], ["O", "2i", 0.0163, 0.0839, 0.4096], ["O", "2i", 0.0071, 0.469, 0.6122], ["O", "2i", 0.2236, 0.2225, 0.6324], ["O", "2i", 0.2118, 0.7542, 0.5619], ["O", "2i", 0.3664, 0.501, 0.2903], ["O", "2i", 0.4121, 0.0782, 0.5667], ["O", "2i", 0.4333, 0.6237, 0.5394], ["O", "2i", 0.4575, 0.1616, 0.347], ["O", "2i", 0.4681, 0.7712, 0.2732], ["S", "2i", 0.3521, 0.1477, 0.6635], ["S", "2i", 0.3728, 0.7198, 0.6134], ["Cl", "2i", 0.2114, 0.9122, 0.0496], ["Cl", "2i", 0.4131, 0.6332, 0.0398]], "relaxed_in": "r²SCAN+rVV10", "starting_structure": "a measured one from the Crystallography Open Database"}, "ground_state": {"method": "r²SCAN+rVV10", "program": "dft", "energy_above_hull_meV_per_atom": 245, "magnetic_order": "none"}, "notes_on_the_results": {"notes": ["By Löwdin's projections, Cl1's p orbital along the axis of Vzz holds 1.28 electrons, and the two across it 1.94 each on average; Cl2's p orbital along the axis of Vzz holds 1.26 electrons, and the two across it 1.94 each on average. These counts move charge from anions to cations, so they compare only between sites with like neighbours, and to about 0.03 electron. In our tests such counts followed large changes of a gradient, but not always those of about 10%.", "Where the asymmetry is near 1, Vzz's sign and axis say little.", "The remaining notes are on the crystal's structure and ground state.", "Its volume ends 5% smaller than in the measured structure from which it began. The calculation leaves out thermal and zero-point expansion.", "The ground state's band edges weren't searched for again with spin–orbit coupling, so its gap with that may be too wide."]}, "run_times": {"this_property": ["r²SCAN+rVV10 single point with electric field gradients (70 atoms, 60 k-points): 46 s on 16 vCPUs (AMD EPYC).", "r²SCAN+rVV10 single point (70 atoms, 60 k-points): 81 s on 16 vCPUs (AMD EPYC).", "Together these used 34 vCPU-minutes."]}}